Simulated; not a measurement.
{"formula": "CaIrGe2", "space_group": "Cmcm", "property": "electric field gradients and quadrupole couplings", "method": {"name": "r²SCAN", "program": "dft", "known_error": "These runs use's own PAW data, which differ from the ground state's."}, "notes": ["The gradients are for atoms at rest. Vzz is the tensor's principal value of largest size. A coupling is the size of eQVzz/h, for the isotope's tabulated quadrupole moment Q (Stone, IAEA, INDC(NDS)-0833, 2021). A site's number counts its element's sites in the structure's order.", "Spin–orbit coupling is left out, which can move the gradients at and beside Ir. In our tests it moved some heavy elements' by next to nothing, and Bi's in Bi₂Se₃ by over half."], "caution": "Some of these results are doubtful; see the notes after them.", "structure": {"cell": {"a": 4.397, "b": 17.584, "c": 4.138}, "sites": [["Ca", "4c", 0, 0.1073, 0.25], ["Ir", "4c", 0, 0.3221, 0.25], ["Ge", "4c", 0, 0.4588, 0.25], ["Ge", "4c", 0, 0.7537, 0.25]], "relaxed_in": "r²SCAN", "starting_structure": "a calculated one from the Open Quantum Materials Database"}, "values": {"sites": {"Ca": {"Vzz_1e21_V_per_m2": 1.66, "asymmetry": 0.02, "isotope": "43Ca", "quadrupole_coupling_size_MHz": 1.64, "highest_NQR_line_MHz": 0.351}, "Ir": {"Vzz_1e21_V_per_m2": 10.0, "asymmetry": 0.82, "Vzz_axis": "along c", "isotope": "191Ir", "quadrupole_coupling_size_MHz": 198, "highest_NQR_line_MHz": 109}, "Ge1": {"Vzz_1e21_V_per_m2": 7.39, "asymmetry": 0.84, "isotope": "73Ge", "quadrupole_coupling_size_MHz": 35.0, "highest_NQR_line_MHz": 5.49}, "Ge2": {"Vzz_1e21_V_per_m2": -3.2, "asymmetry": 0.57, "isotope": "73Ge", "quadrupole_coupling_size_MHz": 15.2, "highest_NQR_line_MHz": 2.46}}}, "ground_state": {"method": "r²SCAN", "program": "dft", "energy_above_hull_meV_per_atom": 23, "magnetic_order": "none"}, "notes_on_the_results": {"notes": ["By Löwdin's projections in the DFT code, Ir's d orbitals hold 8.16 electrons, and dxy + dx²−y² − (dxz + dyz)/2 − dz² is −0.03, with z along the axis of Vzz. These counts move charge from anions to cations, so they compare only between sites with like neighbours, and to about 0.03 electron. A positive imbalance makes Vzz more positive, but uneven p orbitals, which aren't counted, often outweigh it.", "The gradient at Ir is less sure than the known error says.", "At Ca, Ge1 and Ge2, a coarser mesh of k-points may change the gradient by up to a quarter, or by 0.04 × 10²¹ V/m² where it is small.", "Where the asymmetry is near 1, Vzz's sign and axis say little."]}, "run_times": {"this_property": ["r²SCAN single point with electric field gradients (8 atoms, 2,560 k-points): 4.1 min on 4 vCPUs (Intel Xeon).", "r²SCAN single point with electric field gradients on a coarser k-mesh as a check (8 atoms, 1,152 k-points): 77 s on 4 vCPUs (Intel Xeon).", "r²SCAN single point (8 atoms, 512 k-points): 33 s on 4 vCPUs (AMD EPYC).", "Together these used 24 vCPU-minutes."]}}